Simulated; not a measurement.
{"formula": "Zr2MnRu", "space_group": "Fm-3m", "property": "plasma frequency and Fermi velocity", "method": {"name": "r²SCAN", "program": "The DFT code and BoltzTraP2 26.3.1", "known_error": "In our tests on 28 metals, its plasma frequencies missed the measured ones by 13% in the median and were mostly too high, most of all in the magnets Fe and FeSn, at 1.7 and 2.6 times the measured."}, "notes": ["BoltzTraP2 interpolated the bands from 104 irreducible k-points. The sums over the Fermi surface are at 300 K, without spin–orbit coupling. The plasma frequency is Drude's, unscreened. All electrons are taken to have one mean free path λ, which isn't calculated. Correlations that make electrons heavier are left out.", "These are the figures of the magnetic order that is given, and can change much with that order.", "The remaining notes are on the crystal's structure and ground state.", "r²SCAN can give a metal moments that are too large, or that the real one lacks, and can choose the wrong order."], "structure": {"cell": {"a": 6.581}, "sites": [["Zr", "8c", 0.25, 0.25, 0.25], ["Mn", "4a", 0, 0, 0], ["Ru", "4b", 0.5, 0.5, 0.5]], "relaxed_in": "r²SCAN", "starting_structure": "a calculated one from the Alexandria database"}, "values": {"plasma_frequency_eV": 5.56, "rms_fermi_velocity_1e5_m_per_s": 4.81, "resistivity_times_mean_free_path_1e-16_ohm_m2": 8.16, "spin_polarisation_of_current_percent": 0}, "ground_state": {"method": "r²SCAN", "program": "dft", "energy_above_hull_meV_per_atom": 127, "magnetic_order": "ferromagnetic"}, "notes_on_the_results": {"notes": ["The mean plasma frequency is 3.93 eV for the majority spin and 3.93 eV for the minority spin, which add in squares. In these sums the two spins have 0.29 and 0.62 states per eV and atom, with root-mean-square velocities of 6.06 and 4.11 × 10⁵ m/s. With one relaxation time, the current's spin polarisation is 0%."]}, "run_times": {"this_property": ["r²SCAN single point with band energies, 2 runs (4 atoms, 14×14×14 k-mesh, spin-polarised): 24 s (bands at 45 k-points) and 24 s (bands at 104 k-points) on 4 vCPUs (Intel Xeon).", "r²SCAN single point with band energies (4 atoms, 14×14×14 k-mesh, bands at 320 k-points, spin-polarised): 6 s on 16 vCPUs (Intel Xeon).", "BoltzTraP2, band interpolation and Boltzmann transport, 2 runs (4 atoms): 9 s (8 bands, 45 irreducible k-points) and 18 s (9 bands, 104 irreducible k-points) on 4 vCPUs (AMD EPYC).", "Together these used 6.6 vCPU-minutes."]}}